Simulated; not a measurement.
{"formula": "Y3NiRu", "space_group": "Pmmn", "property": "electric field gradients and quadrupole couplings", "method": {"name": "r²SCAN", "program": "our DFT code", "known_error": "In our tests on 74 crystals, 83 quadrupole couplings of various elements lay typically 10% from the measured ones, and within 25% four times in five, though small ones can be far off."}, "notes": ["The gradients are for atoms at rest. Vzz is the tensor's principal value of largest size. A coupling is the size of eQVzz/h, for the isotope's tabulated quadrupole moment Q (Stone, IAEA, INDC(NDS)-0833, 2021). A site's number counts its element's sites in the structure's order.", "The gradient at Ni is less sure than the known error says. In our repeats of gradients over 0.3 × 10²¹ V/m² that passed our other checks, our DFT code's and VASP's sizes differed by over a quarter at 17 of 48 sites of Ni and 12 of 44 of Ir, against 4% of all others."], "caution": "Some of these results are doubtful; see the notes after them.", "structure": {"origin_choice": 2, "cell": {"a": 4.156, "b": 9.003, "c": 6.093}, "sites": [["Y", "2a", 0.25, 0.25, 0.2483], ["Y", "4e", 0.25, 0.0543, 0.7413], ["Ni", "2b", 0.25, 0.75, 0.0425], ["Ru", "2b", 0.25, 0.75, 0.4435]], "relaxed_in": "r²SCAN", "starting_structure": "a calculated one from the Alexandria database"}, "values": {"sites": {"Y1": {"Vzz_1e21_V_per_m2": 9.78, "asymmetry": 0.73}, "Y2": {"Vzz_1e21_V_per_m2": 3.21, "asymmetry": 0.09}, "Ni": {"Vzz_1e21_V_per_m2": -2.89, "asymmetry": 0.36, "Vzz_axis": "along b", "isotope": "61Ni", "quadrupole_coupling_size_MHz": 11.3, "highest_NQR_line_MHz": 5.79}, "Ru": {"Vzz_1e21_V_per_m2": 6.21, "asymmetry": 0.47, "isotope": "101Ru", "quadrupole_coupling_size_MHz": 69.1, "highest_NQR_line_MHz": 19.9}}}, "ground_state": {"method": "r²SCAN", "program": "our DFT code", "energy_above_hull_meV_per_atom": 70, "magnetic_order": "none"}, "notes_on_the_results": {"notes": ["By Löwdin's projections, Ni's d orbitals hold 8.87 electrons, and dxy + dx²−y² − (dxz + dyz)/2 − dz² is −0.04, with z along the axis of Vzz. These counts move charge from anions to cations, so they compare only between sites with like neighbours, and to about 0.03 electron. A positive imbalance makes Vzz more positive, but uneven p orbitals, which aren't counted, often outweigh it.", "At Y1, Y2 and Ru, a coarser mesh of k-points may change the gradient by up to a quarter, or by 0.04 × 10²¹ V/m² where it is small."]}, "run_times": {"this_property": ["Our DFT code, r²SCAN single point with electric field gradients, 2 runs (10 atoms): 17 s (770 k-points) and 31 s (1,760 k-points) on 16 vCPUs (AMD EPYC).", "Our DFT code, r²SCAN single point (10 atoms, 384 k-points): 28 s on 4 vCPUs (AMD EPYC).", "Together these used 15 vCPU-minutes."]}}